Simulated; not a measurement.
{"title": "Co-reactant's ligand exchange, on hydroxylated monoclinic HfO₂(-111), with 2.3 terminal OH and 2.3 bridging OH per nm²: first GaMe₃ binds at O–H and loses Me as CH₄; and in this step H₂O replaces the grafted group's Me with OH, releasing CH₄", "sort": "co-reactant's ligand exchange", "process": "Steps of this sort occur in a co-reactant's half-cycle of atomic layer deposition. These molecules and this surface are one of many combinations that were calculated for comparison, and need not be a working process.", "equation": "O–GaMe₂* + H₂O → O–GaMe(OH)* + CH₄", "notation": "A star marks what is bound to the surface. The atoms before a grafted atom count the surface's hydrogens that its ligands have taken, and it may be bonded to more. Me is methyl.", "surface": "hydroxylated monoclinic HfO₂(-111), with 2.3 terminal OH and 2.3 bridging OH per nm², carrying the product of O–H* + GaMe₃ → O–GaMe₂* + CH₄. Its Ga atom is bonded to one O and one OH of the face's own", "molecules": ["GaMe₃, trimethylgallium (TMGa)", "H₂O, water", "CH₄, methane"], "series": [{"series": "on several surfaces: first GaMe₃ binds at X–H and loses Me as CH₄; and in this step H₂O replaces the grafted group's Me with OH, releasing CH₄", "what_changes": "the surface", "here": "hydroxylated monoclinic HfO₂(-111), with 2.3 terminal OH and 2.3 bridging OH per nm²"}, {"series": "on hydroxylated monoclinic HfO₂(-111), with 2.3 terminal OH and 2.3 bridging OH per nm²: first MMe₃ binds at O–H and loses Me as CH₄; and in this step H₂O replaces the grafted group's Me with OH, releasing CH₄", "what_changes": "the central atom M", "here": "Ga"}, {"series": "on hydroxylated monoclinic HfO₂(-111), with 2.3 terminal OH and 2.3 bridging OH per nm²: first GaL₃ binds at O–H and loses L as HL; and in this step H₂O replaces the grafted group's L with OH, releasing HL", "what_changes": "the ligand L", "here": "Me"}], "method": {"slab": "The slab was cut from the bulk crystal, with 3 trilayers, of which the lowest is held. Water was split on it, at places that were sought with the learned potential PET-MAD and ranked in r²SCAN+rVV10. Its back has the same ending, which is held too. The cell has r²SCAN+rVV10's own lattice constants. A terminal OH can lean over to bridge two Hf at almost no change of energy, so an adsorbate can move it. On the like face of ZrO₂ every OH is bridging. For this record DFT relaxed all but the 45 held atoms of the slab's 134 (GaHf₃₆C₂H₁₇O₇₈), in a periodic cell of 11.87 by 12.09 Å at 114° (1.31 nm²) that is 27.5 Å high. Any DFT that went into making the slab beforehand, as for its lattice constants, was done in our DFT code, another plane-wave PAW code.", "dft": "Plane-wave PAW DFT in VASP 6.6.1, with a cutoff of 500 eV, the Γ point alone, Gaussian smearing of 0.01 eV and a dipole correction. Each gas is one molecule in a box, at the same cutoff. The PAW datasets are VASP's C_GW_new, Ga_d, H_GW, Hf_sv_GW and O_GW_new, whose projectors are applied in real space on slabs. Structures were converged on r²SCAN+rVV10's own forces, to 0.03 eV/Å unless a doubt says otherwise, by our optimiser, in which a learned potential only chooses the next point. Each energy is then a single point from a fresh start, with its total moment held at a whole number. Where a closed shell on a slab had orbitals that polarise easily, or a narrow gap, a start with opposed moments was tried too, and a triplet if that won, if the gap was narrow or, in r²SCAN+rVV10, if one atom had filled and empty levels close together. A molecule with a small gap was tried at other total moments. Other methods began from r²SCAN+rVV10's moments, and on a slab kept an open shell's total. The lowest state is given, and that search can miss a lower one. The values in HSE06-D3(BJ), rev-vdW-DF2 and RPBE are such single points on r²SCAN+rVV10's structures, and not those methods' own minima or saddles. RPBE has no dispersion term, so can put a state that dispersion binds, as it does a large adsorbed molecule, far too high. Short launches in RPBE start each run, seed its spins, and print the charges of r²SCAN+rVV10's orbitals, which they then hold still. Their energies and forces, of which VASP can warn, aren't used.", "search": "Paths were searched with the potential PET-MAD (PET-MAD-S 1.6, learned from r²SCAN without spin), with D3(BJ) added. From 4 choices of reacting atoms it relaxed 224 poses with the bonds half made, tried to climb from 32 of them to saddles, and drove the bonds from 20 other starts, and found 46 paths, repeats included. The choices were of these sorts: at the grafted Ga, with the molecule's hydrogen going straight to the Me; at the grafted Ga, with the molecule's proton passed on by an OH bonded to one Ga and one Hf. A second learned potential made 171 further searches for saddles and relaxed 200 poses of the adsorbed gas. The path that is given began as the second potential's proposal. 5 of the lowest paths were then tried in DFT. The record gives one that runs downhill from the gas if there is one, and otherwise the lowest, preferring those without side reactions. Each saddle has a negative curvature in DFT, and was followed down on both sides. A lower path, or another reaction altogether, may exist. Any barrier between the gas and the path's start wasn't searched for in DFT.", "zero_point_terms": "They are harmonic, from the vibrations of 15 atoms at and around the reacting bonds, with all the others held. Each is for r²SCAN+rVV10's own states, and needn't suit a method whose value is between others. DFT's are from central differences of 0.03 Å, which soften the turning of an X–H, so that a free H₂'s or HF's reads up to about 200i cm⁻¹. "}, "known_errors": ["This sort of step missed our check against measurements. Against 4 measured apparent activation energies, of silanes with silica's OH and of water with Al–CH₃, with zero-point terms added, r²SCAN+rVV10 was off by 0.27 eV on average (31% of their mean size), and too low in 2. On the same structures the error was 0.26 eV (30%) in HSE06-D3(BJ), 0.28 eV (33%) in rev-vdW-DF2, 0.48 eV (56%) in RPBE. Of 5 differences over 0.3 eV between those cases, r²SCAN+rVV10 had the right sign in 3, and was off by 0.45 eV (55%) on average. One reference was measured in supercritical CO₂, and one is our slope through two measured rates. No barrier of a metal precursor, or on a nitride, was checked. As a rough test of energies, one molecule's ligand exchanges in r²SCAN+rVV10 released this share of a whole cycle's measured heat, which includes the film's condensation: 72% for Al₂O₃. These checks, and any counts of repeated searches, are from calculations in our DFT code, another code. On our DFT code's structures for 81 cases, VASP's barriers and energies differed from that code's by a mean 0.016 eV in r²SCAN+rVV10 (1.4% of their mean size), by 0.009 eV or less in HSE06-D3(BJ) and RPBE (under 1%), and by 0.031 eV in rev-vdW-DF2 (3%). In the 38 quickest of 64 cases that were repeated whole, r²SCAN+rVV10's values differed by a median 0.013 eV (1%). But three of those searches ended with another path or site, and had values up to fourfold, or 1.5 eV, apart.", "In 97 random steps of this kind, searched with one potential, a second search with twice the tries found a path more than 0.1 eV lower, or one with no barrier, in 16, where barriers averaged 0.9 eV. Three slower ones hadn't ended, and neither search can find a mechanism that wasn't among its routes.", "In our DFT code, a finer k-mesh moved barriers and reaction energies by under 0.01 eV on average (under 1%), and by 0.17 eV at most.", "Energies are electronic ones, extrapolated to no smearing, with no zero-point, thermal or entropy terms and no spin–orbit coupling. They hold for this slab and coverage, and the slab's size wasn't varied for this case."], "doubts": ["Some of these results are doubtful; see the notes after them."], "reacting_bonds": {"site_and_mechanism": "at the grafted Ga, with the molecule's hydrogen going straight to the Me", "bonds_to_form": ["H136–C131", "Ga126–O135"], "bonds_to_break": ["O135–H136", "Ga126–C131"]}, "outcome": "One saddle was found on the path.", "values": [{"quantity": "barrier", "definition": "The energy of the saddle less that of the adsorbed complex. The path itself starts 0.62 eV above the latter, and no barrier between those two was calculated.", "eV": {"r²SCAN+rVV10": 1.22, "HSE06-D3(BJ)": 1.3, "rev-vdW-DF2": 1.21, "RPBE": 1.19}, "agreement": "The slab's 3 methods with dispersion span 0.09 eV, or 7% of r²SCAN+rVV10's value.", "zero_point_term_to_add_eV": {"r²SCAN+rVV10": -0.11}}, {"quantity": "saddle's energy from the gas", "definition": "The energy of the saddle less that of the reactants apart. It's negative where the saddle lies below the gas's level.", "eV": {"r²SCAN+rVV10": -0.21, "HSE06-D3(BJ)": -0.03, "rev-vdW-DF2": -0.07, "RPBE": 0.45}, "agreement": "The slab's 3 methods with dispersion agree on the sign, and span 0.18 eV, or 86% of r²SCAN+rVV10's value. RPBE, without dispersion, has the opposite sign to r²SCAN+rVV10.", "zero_point_term_to_add_eV": {"r²SCAN+rVV10": 0.01}}, {"quantity": "reverse barrier", "definition": "The energy of the saddle less that of the path's end.", "eV": {"r²SCAN+rVV10": 1.84, "HSE06-D3(BJ)": 1.86, "rev-vdW-DF2": 1.79, "RPBE": 1.8}, "agreement": "The slab's 3 methods with dispersion span 0.07 eV, or 4% of r²SCAN+rVV10's value.", "zero_point_term_to_add_eV": {"r²SCAN+rVV10": -0.1}}, {"quantity": "adsorption energy", "definition": "The energy of the adsorbed complex less that of the reactants apart. It's negative where the gas binds, before it reacts. Only places near the reacting sites were searched.", "eV": {"r²SCAN+rVV10": -1.43, "HSE06-D3(BJ)": -1.34, "rev-vdW-DF2": -1.27, "RPBE": -0.73}, "agreement": "The slab's 3 methods with dispersion agree on the sign, and span 0.16 eV, or 11% of r²SCAN+rVV10's value. RPBE, without dispersion, has the same sign as r²SCAN+rVV10.", "zero_point_term_to_add_eV": {"r²SCAN+rVV10": 0.12}}, {"quantity": "reaction energy", "definition": "The energy of the products apart less that of the reactants apart. It's negative where the step releases energy. The surface after was relaxed from this path's end, and may not be in its lowest form.", "eV": {"r²SCAN+rVV10": -1.75, "HSE06-D3(BJ)": -1.59, "rev-vdW-DF2": -1.63, "RPBE": -1.56}, "agreement": "The slab's 3 methods with dispersion agree on the sign, and span 0.16 eV, or 9% of r²SCAN+rVV10's value. RPBE, without dispersion, has the same sign as r²SCAN+rVV10.", "zero_point_term_to_add_eV": {"r²SCAN+rVV10": 0.07}}, {"quantity": "reaction energy before anything leaves", "definition": "The energy of the path's end less that of the reactants apart.", "eV": {"r²SCAN+rVV10": -2.05, "HSE06-D3(BJ)": -1.89, "rev-vdW-DF2": -1.85, "RPBE": -1.34}, "agreement": "The slab's 3 methods with dispersion agree on the sign, and span 0.20 eV, or 10% of r²SCAN+rVV10's value. RPBE, without dispersion, has the same sign as r²SCAN+rVV10.", "zero_point_term_to_add_eV": {"r²SCAN+rVV10": 0.11}}, {"quantity": "desorption energy of what leaves", "definition": "The energy of the products apart less that of the path's end. It includes the surface's relaxation afterwards, and no barrier to it was searched for.", "eV": {"r²SCAN+rVV10": 0.3, "HSE06-D3(BJ)": 0.3, "rev-vdW-DF2": 0.22, "RPBE": -0.22}, "agreement": "The slab's 3 methods with dispersion agree on the sign, and span 0.08 eV, or 27% of r²SCAN+rVV10's value. RPBE, without dispersion, has the opposite sign to r²SCAN+rVV10.", "zero_point_term_to_add_eV": {"r²SCAN+rVV10": -0.04}}], "rate_constants": {"about": "log₁₀ of rates in s⁻¹ over one saddle at one site, by harmonic transition-state theory. Each takes its method's energies, and r²SCAN+rVV10's quantum vibrations of the atoms that the zero-point terms cover, with those under 50 cm⁻¹ raised to that. The spread is that of the methods with dispersion. It isn't the whole error, since tunnelling, other paths, anharmonic motion and the other atoms' entropy are left out. None is given where a barrier is too low for the theory, or from a molecule that the method binds by under 3kT. They haven't been checked against measurements, and aren't rates of growth or etching.", "tables": [{"of": "From the gas over the saddle. It's for a free site and an ideal gas at 1 Torr, and holds while adsorbed molecules mostly desorb again. None is given where they would mostly fill the site.", "rates": [{"celsius": 300, "log10_per_second": {"r²SCAN+rVV10": null, "HSE06-D3(BJ)": null, "rev-vdW-DF2": 2.2, "RPBE": -2.3}}, {"celsius": 400, "log10_per_second": {"r²SCAN+rVV10": 3.2, "HSE06-D3(BJ)": 1.9, "rev-vdW-DF2": 2.2, "RPBE": -1.8}, "spread_in_decades": 1.3}]}, {"of": "From the adsorbed complex over the saddle. The molecule can desorb instead, so this doesn't rank gases by how readily they react.", "rates": [{"celsius": 100, "log10_per_second": {"r²SCAN+rVV10": -2.8, "HSE06-D3(BJ)": -3.8, "rev-vdW-DF2": -2.5, "RPBE": -2.3}, "spread_in_decades": 1.3}, {"celsius": 200, "log10_per_second": {"r²SCAN+rVV10": 0.4, "HSE06-D3(BJ)": -0.4, "rev-vdW-DF2": 0.6, "RPBE": 0.8}, "spread_in_decades": 1.0}, {"celsius": 300, "log10_per_second": {"r²SCAN+rVV10": 2.5, "HSE06-D3(BJ)": 1.8, "rev-vdW-DF2": 2.7, "RPBE": 2.9}, "spread_in_decades": 0.9}, {"celsius": 400, "log10_per_second": {"r²SCAN+rVV10": 4.0, "HSE06-D3(BJ)": 3.4, "rev-vdW-DF2": 4.1, "RPBE": 4.3}, "spread_in_decades": 0.7}]}, {"of": "Backwards from the path's end over the saddle. The molecule can desorb instead, so this doesn't rank gases by how readily they react.", "rates": [{"celsius": 100, "log10_per_second": {"r²SCAN+rVV10": -12.0, "HSE06-D3(BJ)": -12.2, "rev-vdW-DF2": -11.2, "RPBE": null}, "spread_in_decades": 1.0}, {"celsius": 200, "log10_per_second": {"r²SCAN+rVV10": -7.1, "HSE06-D3(BJ)": -7.2, "rev-vdW-DF2": -6.4, "RPBE": null}, "spread_in_decades": 0.8}, {"celsius": 300, "log10_per_second": {"r²SCAN+rVV10": -3.9, "HSE06-D3(BJ)": -4.0, "rev-vdW-DF2": -3.3, "RPBE": null}, "spread_in_decades": 0.7}, {"celsius": 400, "log10_per_second": {"r²SCAN+rVV10": -1.6, "HSE06-D3(BJ)": -1.7, "rev-vdW-DF2": -1.2, "RPBE": null}, "spread_in_decades": 0.5}]}]}, "notes": ["A separate search over sites and conformers found no product of this equation alone that lies more than 0.05 eV below this path's.", "HSE06-D3(BJ)'s exact exchange is on VASP's coarser grid (PRECFOCK = Fast). "], "states": {"about": "All of these are r²SCAN+rVV10's, unless a key names another method. An atom's number is its place in the cell, and a bonded neighbour is any atom within about 1.3 times the sum of the covalent radii, which at a saddle can be a mere contact. Energies count from the surface before the step, with any arriving gas far away. An imaginary wavenumber is from DFT's curvature along a direction that the optimiser's model gave, so its size is roughly a lower limit. Stiff vibrations are the harmonic ones above 1300 cm⁻¹, of the atoms around the reacting bonds alone. A slab's gap and edges are those of the whole thin slab at its k-points, surface states and underside included, so they aren't the material's own. Where a molecule has no bound empty level, its LUMO is a state of its box. The dipole is the whole cell's, and is positive where its positive end is on top. Bader's charges are from VASP's smooth valence density, in basins that critic2 found, and in tests lay up to 0.23 e from those of our DFT code (about 6% of Si's, and 10% of H's). ", "in_order": [{"state": "the surface before the step", "is": "a minimum", "lengths_Å": {"Ga126–C131": 1.98}, "bonded_neighbours_Å": {"Ga126": "O116 1.91, O121 1.98, C127 1.95, C131 1.98", "C131": "H134 1.09, H133 1.09, H132 1.10, Ga126 1.98"}, "bader_charges_e": {"Ga126": 1.51, "C131": -0.38}, "gap_eV": {"r²SCAN+rVV10": 4.5, "HSE06-D3(BJ)": 5.44}, "band_edges_from_the_vacuum_eV": {"r²SCAN+rVV10": {"highest_filled": -6.58, "lowest_empty": -2.08}, "HSE06-D3(BJ)": {"highest_filled": -7.17, "lowest_empty": -1.73}}, "dipole_e_Å": 0.08}, {"state": "the arriving gas", "is": "a molecule of H₂O", "lengths_Å": {"O135–H136": 0.96}, "stiff_vibrations_per_cm": [1629, 3778, 3882], "bonded_neighbours_Å": {"O135": "H136 0.96, H137 0.96", "H136": "O135 0.96"}, "bader_charges_e": {"O135": -1.25, "H136": 0.62}, "homo_lumo_gap_eV": {"r²SCAN+rVV10": 7.19, "HSE06-D3(BJ)": 7.95}}, {"state": "the adsorbed complex", "is": "a minimum off the path, the lowest that was found with the gas whole, which may lie at another site", "energy_eV": -1.43, "lengths_Å": {"O135–H136": 1.01, "O135–Hf101": 2.28, "H136–O120": 1.62}, "bonded_neighbours_Å": {"Hf101": "O80 2.05, O105 2.12, O113 2.12, O95 2.13, O111 2.20, O89 2.23, O135 2.28", "O120": "H123 0.96, Hf97 2.09", "O135": "H137 0.97, H136 1.01, Hf101 2.28", "H136": "O135 1.01"}, "bader_charges_e": {"Hf101": 2.67, "O120": -1.32, "O135": -1.32, "H136": 0.68, "sum over the atoms from the gas": 0.02}, "gap_eV": {"r²SCAN+rVV10": 4.37, "HSE06-D3(BJ)": 5.31}, "dipole_e_Å": 0.13, "other_bonds_since_the_reactants": "Hf101–O135 formed"}, {"state": "the path's start", "is": "a minimum", "energy_eV": -0.81, "lengths_Å": {"H136–C131": 2.0, "Ga126–O135": 3.39, "O135–H136": 0.97, "Ga126–C131": 1.99}, "other_bonds_since_the_reactants": "Hf107–O135 formed"}, {"state": "the saddle", "is": "a saddle", "energy_eV": -0.21, "lengths_Å": {"H136–C131": 1.32, "Ga126–O135": 3.09, "O135–H136": 1.33, "Ga126–C131": 2.2}, "angles_deg": {"O135–H136–C131": 163, "Ga126–C131–H136": 71, "H136–O135–Ga126": 36, "C131–Ga126–O135": 56}, "imaginary_wavenumber_per_cm": 965, "bonded_neighbours_Å": {"Ga126": "O116 1.83, O121 1.92, C127 1.94, C131 2.20", "C131": "H132 1.09, H133 1.10, H134 1.10, H136 1.32, Ga126 2.20", "O135": "H137 0.97, Hf107 2.12", "H136": "C131 1.32"}, "bader_charges_e": {"Ga126": 1.6, "C131": -0.51, "O135": -1.25, "H136": 0.41}, "gap_eV": {"r²SCAN+rVV10": 4.77, "HSE06-D3(BJ)": 5.81}, "dipole_e_Å": 0.39, "other_bonds_since_the_reactants": "Hf107–O135 formed"}, {"state": "the path's end", "is": "a minimum", "energy_eV": -2.05, "lengths_Å": {"H136–C131": 1.09, "Ga126–O135": 1.91, "O135–H136": 3.19, "Ga126–C131": 3.98}, "bonded_neighbours_Å": {"Ga126": "O116 1.83, O135 1.91, O121 1.94, C127 1.93", "C131": "H134 1.09, H132 1.09, H133 1.09, H136 1.09", "O135": "H137 0.96, Ga126 1.91, Hf107 2.20", "H136": "C131 1.09"}, "bader_charges_e": {"Ga126": 1.69, "C131": -0.04, "O135": -1.31, "H136": 0.0}, "gap_eV": {"r²SCAN+rVV10": 4.81, "HSE06-D3(BJ)": 5.88}, "dipole_e_Å": 0.37, "other_bonds_since_the_reactants": "Hf107–O135 formed"}, {"state": "the surface after the step", "is": "a minimum", "lengths_Å": {"Ga126–O135": 1.92}, "stiff_vibrations_per_cm": [1448, 1448, 3034, 3123, 3128, 3740, 3791], "bonded_neighbours_Å": {"Ga126": "O116 1.83, O135 1.92, O121 1.93, C127 1.93", "O135": "H137 0.96, Ga126 1.92, Hf107 2.20"}, "bader_charges_e": {"Ga126": 1.69, "O135": -1.31}, "gap_eV": {"r²SCAN+rVV10": 4.82, "HSE06-D3(BJ)": 5.88}, "band_edges_from_the_vacuum_eV": {"r²SCAN+rVV10": {"highest_filled": -6.57, "lowest_empty": -1.75}, "HSE06-D3(BJ)": {"highest_filled": -7.3, "lowest_empty": -1.42}}, "dipole_e_Å": 0.33, "other_bonds_since_the_reactants": "Hf107–O135 formed"}, {"state": "the leaving gas", "is": "a molecule of CH₄", "lengths_Å": {"H136–C131": 1.09}, "bonded_neighbours_Å": {"C131": "H136 1.09, H132 1.09, H134 1.09, H133 1.09", "H136": "C131 1.09"}, "bader_charges_e": {"C131": 0.16, "H136": -0.05}, "homo_lumo_gap_eV": {"r²SCAN+rVV10": 9.68, "HSE06-D3(BJ)": 10.15}}]}, "structures": {"about": "Positions in Å of the reacting groups and the atoms that hold them, with the vacuum along +z. The slab is periodic in its plane, so two bonded atoms may be printed a cell apart. The minima and saddles are r²SCAN+rVV10's.", "the path's start": "Hf107 -0.60 10.88 15.13; O116 1.09 10.06 16.11; O121 2.59 12.50 16.81; Ga126 1.76 10.94 17.67; C127 3.18 9.94 18.58; C131 0.41 11.90 18.77; H132 -0.18 11.29 19.47; H133 1.02 12.54 19.40; H134 -0.26 12.56 18.22; O135 -1.56 10.50 17.16; H136 -1.04 10.81 17.92; H137 -1.45 9.53 17.04", "the saddle": "Hf107 -0.64 10.86 15.17; O116 1.16 10.03 16.09; O121 2.60 12.45 16.84; Ga126 1.86 10.84 17.57; C127 3.04 9.89 18.78; C131 0.42 11.82 18.92; H132 0.36 11.21 19.82; H133 1.28 12.49 19.00; H134 -0.43 12.51 18.92; O135 -1.21 10.69 17.20; H136 -0.24 11.20 17.96; H137 -1.16 9.73 17.35", "the path's end": "Hf107 -0.61 10.82 15.17; O116 1.17 9.94 16.03; O121 2.38 12.45 16.84; Ga126 1.40 10.94 17.55; C127 2.12 10.38 19.25; C131 -0.13 14.57 18.10; H132 0.02 14.12 19.08; H133 0.63 14.18 17.42; H134 -0.01 15.65 18.16; O135 -0.48 11.24 17.33; H136 -1.14 14.33 17.75; H137 -0.91 12.07 17.56"}, "notes_on_the_results": {"doubts": ["The path's start lies 0.62 eV above the adsorbed complex. No path up to it was converged, so a higher saddle may lie there. Or a much easier way may start from that complex.", "In the adsorbed complex, from which the barrier counts, the gas is bonded to Hf101 and not to the reacting site. By the saddle that hold has given way to Hf107–O135, and the value includes that change."]}, "run_times": ["search for the lowest product with the learned potential PET-MAD and D3(BJ), 2 runs (137 to 139 atoms): 496 to 604 s each on 16 vCPUs (AMD EPYC).", "first guesses at the step's saddles with the learned potential PET-MAD and D3(BJ), 2 runs (137 to 139 atoms): 605 to 819 s each on 16 vCPUs (AMD EPYC).", "relaxations with a learned potential, and not DFT, 3 runs (132 to 137 atoms): 50 to 73 s each on one shared H100.", "checks of the proposed structures with the learned potential PET-MAD and D3(BJ), 3 runs (137 to 139 atoms): 91 to 270 s each on 8 vCPUs (AMD EPYC).", "r²SCAN+rVV10 relaxation in VASP, with the learned potential PET-MAD choosing the steps, 16 runs (126 to 137 atoms): 699 to 2,043 s each on 32 vCPUs (AMD EPYC, Intel Xeon).", "r²SCAN+rVV10 single point in VASP, after a rough start in RPBE, 19 runs (126 to 137 atoms): 394 to 1,372 s each on 32 vCPUs (AMD EPYC, Intel Xeon).", "r²SCAN+rVV10 relaxation of a molecule in VASP, with the learned potential PET-MAD choosing the steps, 4 runs (3 to 13 atoms): 63 to 440 s each on 8 vCPUs (AMD EPYC, Intel Xeon).", "r²SCAN+rVV10 single point of a molecule in VASP, after a rough start in RPBE, 4 runs (3 to 13 atoms): 86 to 241 s each on 8 vCPUs (AMD EPYC, Intel Xeon).", "relaxations with the learned potential PET-MAD and D3(BJ), 2 runs (132 to 134 atoms): 83 to 160 s each on 16 vCPUs (Intel Xeon).", "search for the step's paths with the learned potential PET-MAD and D3(BJ) (137 atoms): 10,803 s on 16 vCPUs (AMD EPYC).", "searches for saddles and their ends with a learned potential, and not DFT, 3 runs (137 atoms): 39 to 484 s each on one shared H100.", "turning groups about their bonds, with no energies: 4 s on 4 vCPUs (AMD EPYC).", "r²SCAN+rVV10 search for saddles and their ends in VASP, with the learned potential PET-MAD choosing the steps (137 atoms): 18,011 s on 32 vCPUs (AMD EPYC).", "rev-vdW-DF2 single point of a molecule in VASP, after a rough start in RPBE, 2 runs (3 to 5 atoms): 31 to 39 s each on 8 vCPUs (AMD EPYC).", "RPBE single point of a molecule in VASP, after a rough start in RPBE, 2 runs (3 to 5 atoms): 17 to 20 s each on 8 vCPUs (AMD EPYC).", "HSE06-D3(BJ) single point of a molecule in VASP, after a rough start in RPBE, 2 runs (3 to 5 atoms): 25 to 31 s each on 8 vCPUs (AMD EPYC).", "rev-vdW-DF2 single point in VASP, after a rough start in RPBE, 5 runs (132 to 137 atoms): 566 to 806 s each on 16 vCPUs (AMD EPYC, Intel Xeon).", "RPBE single point in VASP, after a rough start in RPBE, 5 runs (132 to 137 atoms): 362 to 594 s each on 16 vCPUs (AMD EPYC, Intel Xeon).", "HSE06-D3(BJ) single point in VASP, after a rough start in RPBE, 5 runs (132 to 137 atoms): 1,609 to 4,824 s each on 32 vCPUs (AMD EPYC, Intel Xeon).", "r²SCAN+rVV10 force constants by finite differences in VASP, 5 runs (132 to 137 atoms): 8,400 to 20,251 s each on 32 vCPUs (AMD EPYC, Intel Xeon).", "r²SCAN+rVV10 force constants by finite differences in VASP, 2 runs (3 to 5 atoms): 363 to 805 s each on 8 vCPUs (AMD EPYC)."]}